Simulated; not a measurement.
{"series": "A film of a wurtzite-type crystal (0001), 12 cation planes thick, at the polar bulk's lattice, between Pt(111) electrodes", "what_changes": "the film", "about": "These values are gathered from the members' own records, and the series may have further members that aren't given here. A pair of members is compared in the methods that have both. The methods disagree on it if two put it in opposite orders, each by more than any stated margin, and it's otherwise too close to tell if one is within that margin. Signs are counted likewise. A percentage is null where the mean size is within the margin. Agreement between methods doesn't show that they're right.", "quantities": [{"quantity": "the electron barrier at the top electrode, with the polarisation pointing towards it, with HSE06's band edges, in eV", "methods_and_checks": ["Each is a shorted, periodic stack at 0 K, relaxed in r²SCAN+rVV10 in VASP from one domain, with interfaces that the learned potential PET-MAD proposed. The other methods are single points on that structure. The electrodes are strained onto the film, by amounts and in cells that can differ between members. An alloy is one ordered arrangement. A stack with an electrode of pure Fe, Co or Ni has collinear spin, and any other has no spin, even if it's magnetic. A barrier is the distance from the Fermi level to the film's band edge, extrapolated to its outermost cations along the straight line of the electrostatic potential at its middle's atoms, whose slope is the field. In a polar (001) fluorite that line is fitted with a tail from each face, which falls to 31% a plane, so its field is the one that the middle would have without the faces' distortions. The values with HSE06's edges are r²SCAN+rVV10's, moved by HSE06's shift of the edge in the film's bulk, so for one bulk their changes are r²SCAN+rVV10's own. These ideal interfaces miss our marks against measured ones, which are rough, oxidised and full of defects. Our 52 barriers with HSE06's edges are a mean of 0.6 eV (28%) off, counting three that we couldn't calculate as wholly wrong, and their changes between electrodes 0.47 eV (94%), with 71% of signs right. In GaN the Fermi level always came out too near the valence band, by up to 1.2 eV. In our own tests, HSE06 in the whole stack differed from its edges alone by a mean of 0.15 eV, and by up to 0.7 (25%). An electrode twice as thick moved two stacks' barriers by up to 0.07 eV (3%), and Quantum ESPRESSO matched VASP's PBEsol barriers to a mean of 0.01 eV (under 1%). Faces of nearly the same energy can have very different barriers, and the search can miss a lower one. Between HfO₂, Hf₀.₅Zr₀.₅O₂ and ZrO₂ on one electrode, beyond the usual shift between those films, 30% of the barriers differed by over 0.25 eV (14% of their mean), and the worst by 2.5 eV, which can reverse the change on switching. So such a difference may come from the face that was found, and not from the film or electrode."], "members": [{"member": "AlN", "note": "Its cell has 25 Å², with an electrode strained by up to 3%. It has doubts on a distorted electrode.", "HSE06's edges on r²SCAN+rVV10's line-up": 3.51}, {"member": "Al₀.₆₇Sc₀.₃₃N", "note": "Its cell has 28 Å², with an electrode strained by up to 2%.", "HSE06's edges on r²SCAN+rVV10's line-up": 2.53}]}, {"quantity": "the electron barrier at the top electrode, with the polarisation pointing towards it, in eV", "methods_and_checks": ["Each is a shorted, periodic stack at 0 K, relaxed in r²SCAN+rVV10 in VASP from one domain, with interfaces that the learned potential PET-MAD proposed. The other methods are single points on that structure. The electrodes are strained onto the film, by amounts and in cells that can differ between members. An alloy is one ordered arrangement. A stack with an electrode of pure Fe, Co or Ni has collinear spin, and any other has no spin, even if it's magnetic. A barrier is the distance from the Fermi level to the film's band edge, extrapolated to its outermost cations along the straight line of the electrostatic potential at its middle's atoms, whose slope is the field. In a polar (001) fluorite that line is fitted with a tail from each face, which falls to 31% a plane, so its field is the one that the middle would have without the faces' distortions. These ideal interfaces miss our marks against measured ones, which are rough, oxidised and full of defects. Our 52 barriers with HSE06's edges are a mean of 0.6 eV (28%) off, counting three that we couldn't calculate as wholly wrong, and their changes between electrodes 0.47 eV (94%), with 71% of signs right. In GaN the Fermi level always came out too near the valence band, by up to 1.2 eV. In our own tests, HSE06 in the whole stack differed from its edges alone by a mean of 0.15 eV, and by up to 0.7 (25%). An electrode twice as thick moved two stacks' barriers by up to 0.07 eV (3%), and Quantum ESPRESSO matched VASP's PBEsol barriers to a mean of 0.01 eV (under 1%). Faces of nearly the same energy can have very different barriers, and the search can miss a lower one. Between HfO₂, Hf₀.₅Zr₀.₅O₂ and ZrO₂ on one electrode, beyond the usual shift between those films, 30% of the barriers differed by over 0.25 eV (14% of their mean), and the worst by 2.5 eV, which can reverse the change on switching. So such a difference may come from the face that was found, and not from the film or electrode."], "members": [{"member": "AlN", "note": "Its cell has 25 Å², with an electrode strained by up to 3%. It has doubts on a distorted electrode.", "r²SCAN+rVV10": 3.42, "PBEsol": 2.91, "LDA": 2.99, "RPBE": 2.98, "TASK": 4.33}, {"member": "Al₀.₆₇Sc₀.₃₃N", "note": "Its cell has 28 Å², with an electrode strained by up to 2%.", "r²SCAN+rVV10": 2.19, "PBEsol": 1.85, "LDA": 1.8, "RPBE": 1.95, "TASK": 2.69}], "agreement": {"margin": 0.05, "all methods": {"on_each_member's_sign": {"agree": 2, "disagree": 0}, "on_each_pair's_order": {"agree": 1, "disagree": 0}}, "PBEsol against r²SCAN+rVV10": {"on_each_member's_sign": {"agree": 2, "disagree": 0}, "on_each_pair's_order": {"agree": 1, "disagree": 0}, "mean_difference": -0.425, "mean_absolute_difference_as_percent_of_the_mean_size": 15.2, "mean_absolute_difference_in_changes_between_members_as_percent_of_their_mean_size": 13.8}, "LDA against r²SCAN+rVV10": {"on_each_member's_sign": {"agree": 2, "disagree": 0}, "on_each_pair's_order": {"agree": 1, "disagree": 0}, "mean_difference": -0.41, "mean_absolute_difference_as_percent_of_the_mean_size": 14.6, "mean_absolute_difference_in_changes_between_members_as_percent_of_their_mean_size": 3.3}, "RPBE against r²SCAN+rVV10": {"on_each_member's_sign": {"agree": 2, "disagree": 0}, "on_each_pair's_order": {"agree": 1, "disagree": 0}, "mean_difference": -0.34, "mean_absolute_difference_as_percent_of_the_mean_size": 12.1, "mean_absolute_difference_in_changes_between_members_as_percent_of_their_mean_size": 16.3}, "TASK against r²SCAN+rVV10": {"on_each_member's_sign": {"agree": 2, "disagree": 0}, "on_each_pair's_order": {"agree": 1, "disagree": 0}, "mean_difference": 0.705, "mean_absolute_difference_as_percent_of_the_mean_size": 25.1, "mean_absolute_difference_in_changes_between_members_as_percent_of_their_mean_size": 33.3}}}, {"quantity": "the electron barrier at the top electrode, with the polarisation pointing away from it, with HSE06's band edges, in eV", "methods_and_checks": ["Each is a shorted, periodic stack at 0 K, relaxed in r²SCAN+rVV10 in VASP from one domain, with interfaces that the learned potential PET-MAD proposed. The other methods are single points on that structure. The electrodes are strained onto the film, by amounts and in cells that can differ between members. An alloy is one ordered arrangement. A stack with an electrode of pure Fe, Co or Ni has collinear spin, and any other has no spin, even if it's magnetic. A barrier is the distance from the Fermi level to the film's band edge, extrapolated to its outermost cations along the straight line of the electrostatic potential at its middle's atoms, whose slope is the field. In a polar (001) fluorite that line is fitted with a tail from each face, which falls to 31% a plane, so its field is the one that the middle would have without the faces' distortions. The values with HSE06's edges are r²SCAN+rVV10's, moved by HSE06's shift of the edge in the film's bulk, so for one bulk their changes are r²SCAN+rVV10's own. These ideal interfaces miss our marks against measured ones, which are rough, oxidised and full of defects. Our 52 barriers with HSE06's edges are a mean of 0.6 eV (28%) off, counting three that we couldn't calculate as wholly wrong, and their changes between electrodes 0.47 eV (94%), with 71% of signs right. In GaN the Fermi level always came out too near the valence band, by up to 1.2 eV. In our own tests, HSE06 in the whole stack differed from its edges alone by a mean of 0.15 eV, and by up to 0.7 (25%). An electrode twice as thick moved two stacks' barriers by up to 0.07 eV (3%), and Quantum ESPRESSO matched VASP's PBEsol barriers to a mean of 0.01 eV (under 1%). Faces of nearly the same energy can have very different barriers, and the search can miss a lower one. Between HfO₂, Hf₀.₅Zr₀.₅O₂ and ZrO₂ on one electrode, beyond the usual shift between those films, 30% of the barriers differed by over 0.25 eV (14% of their mean), and the worst by 2.5 eV, which can reverse the change on switching. So such a difference may come from the face that was found, and not from the film or electrode."], "members": [{"member": "AlN", "note": "Its cell has 25 Å², with an electrode strained by up to 3%. It has doubts on a distorted electrode.", "HSE06's edges on r²SCAN+rVV10's line-up": 3.57}, {"member": "Al₀.₆₇Sc₀.₃₃N", "note": "Its cell has 28 Å², with an electrode strained by up to 2%.", "HSE06's edges on r²SCAN+rVV10's line-up": 2.2}]}, {"quantity": "the electron barrier at the top electrode, with the polarisation pointing away from it, in eV", "methods_and_checks": ["Each is a shorted, periodic stack at 0 K, relaxed in r²SCAN+rVV10 in VASP from one domain, with interfaces that the learned potential PET-MAD proposed. The other methods are single points on that structure. The electrodes are strained onto the film, by amounts and in cells that can differ between members. An alloy is one ordered arrangement. A stack with an electrode of pure Fe, Co or Ni has collinear spin, and any other has no spin, even if it's magnetic. A barrier is the distance from the Fermi level to the film's band edge, extrapolated to its outermost cations along the straight line of the electrostatic potential at its middle's atoms, whose slope is the field. In a polar (001) fluorite that line is fitted with a tail from each face, which falls to 31% a plane, so its field is the one that the middle would have without the faces' distortions. These ideal interfaces miss our marks against measured ones, which are rough, oxidised and full of defects. Our 52 barriers with HSE06's edges are a mean of 0.6 eV (28%) off, counting three that we couldn't calculate as wholly wrong, and their changes between electrodes 0.47 eV (94%), with 71% of signs right. In GaN the Fermi level always came out too near the valence band, by up to 1.2 eV. In our own tests, HSE06 in the whole stack differed from its edges alone by a mean of 0.15 eV, and by up to 0.7 (25%). An electrode twice as thick moved two stacks' barriers by up to 0.07 eV (3%), and Quantum ESPRESSO matched VASP's PBEsol barriers to a mean of 0.01 eV (under 1%). Faces of nearly the same energy can have very different barriers, and the search can miss a lower one. Between HfO₂, Hf₀.₅Zr₀.₅O₂ and ZrO₂ on one electrode, beyond the usual shift between those films, 30% of the barriers differed by over 0.25 eV (14% of their mean), and the worst by 2.5 eV, which can reverse the change on switching. So such a difference may come from the face that was found, and not from the film or electrode."], "members": [{"member": "AlN", "note": "Its cell has 25 Å², with an electrode strained by up to 3%. It has doubts on a distorted electrode.", "r²SCAN+rVV10": 3.48, "PBEsol": 2.97, "LDA": 3.09, "RPBE": 3.04, "TASK": 4.38}, {"member": "Al₀.₆₇Sc₀.₃₃N", "note": "Its cell has 28 Å², with an electrode strained by up to 2%.", "r²SCAN+rVV10": 1.86, "PBEsol": 1.54, "LDA": 1.51, "RPBE": 1.65, "TASK": 2.34}], "agreement": {"margin": 0.05, "all methods": {"on_each_member's_sign": {"agree": 2, "disagree": 0}, "on_each_pair's_order": {"agree": 1, "disagree": 0}}, "PBEsol against r²SCAN+rVV10": {"on_each_member's_sign": {"agree": 2, "disagree": 0}, "on_each_pair's_order": {"agree": 1, "disagree": 0}, "mean_difference": -0.415, "mean_absolute_difference_as_percent_of_the_mean_size": 15.5, "mean_absolute_difference_in_changes_between_members_as_percent_of_their_mean_size": 11.7}, "LDA against r²SCAN+rVV10": {"on_each_member's_sign": {"agree": 2, "disagree": 0}, "on_each_pair's_order": {"agree": 1, "disagree": 0}, "mean_difference": -0.37, "mean_absolute_difference_as_percent_of_the_mean_size": 13.9, "mean_absolute_difference_in_changes_between_members_as_percent_of_their_mean_size": 2.5}, "RPBE against r²SCAN+rVV10": {"on_each_member's_sign": {"agree": 2, "disagree": 0}, "on_each_pair's_order": {"agree": 1, "disagree": 0}, "mean_difference": -0.325, "mean_absolute_difference_as_percent_of_the_mean_size": 12.2, "mean_absolute_difference_in_changes_between_members_as_percent_of_their_mean_size": 14.2}, "TASK against r²SCAN+rVV10": {"on_each_member's_sign": {"agree": 2, "disagree": 0}, "on_each_pair's_order": {"agree": 1, "disagree": 0}, "mean_difference": 0.69, "mean_absolute_difference_as_percent_of_the_mean_size": 25.8, "mean_absolute_difference_in_changes_between_members_as_percent_of_their_mean_size": 25.9}}}, {"quantity": "the upward polarisation in the film's middle, as a share of the bulk's at the same strain, after relaxing from the upward state", "methods_and_checks": ["Each is a shorted, periodic stack at 0 K, relaxed in r²SCAN+rVV10 in VASP from one domain, with interfaces that the learned potential PET-MAD proposed. The other methods are single points on that structure. The electrodes are strained onto the film, by amounts and in cells that can differ between members. An alloy is one ordered arrangement. A stack with an electrode of pure Fe, Co or Ni has collinear spin, and any other has no spin, even if it's magnetic. The barriers' changes on switching also miss our mark. Eight are a mean of 0.7 eV (130%) from measured ones, which is worse than guessing no change. SrRuO₃'s screening length on BaTiO₃ is 2.1 and 3.4 times two measured ones. An electrode twice as thick moved two stacks' changes by 0.05 eV (14 and 10%). Faces of nearly the same energy can have very different barriers, and the search can miss a lower one. Between HfO₂, Hf₀.₅Zr₀.₅O₂ and ZrO₂ on one electrode, beyond the usual shift between those films, 30% of the barriers differed by over 0.25 eV (14% of their mean), and the worst by 2.5 eV, which can reverse the change on switching. So such a difference may come from the face that was found, and not from the film or electrode."], "members": [{"member": "AlN", "note": "Its cell has 25 Å², with an electrode strained by up to 3%. It has doubts on a distorted electrode.", "r²SCAN+rVV10": 1.0}, {"member": "Al₀.₆₇Sc₀.₃₃N", "note": "Its cell has 28 Å², with an electrode strained by up to 2%.", "r²SCAN+rVV10": 1.01}]}, {"quantity": "the top electrode's electron barrier with the polarisation pointing away from it, less that with it pointing towards it, in eV", "methods_and_checks": ["Each is a shorted, periodic stack at 0 K, relaxed in r²SCAN+rVV10 in VASP from one domain, with interfaces that the learned potential PET-MAD proposed. The other methods are single points on that structure. The electrodes are strained onto the film, by amounts and in cells that can differ between members. An alloy is one ordered arrangement. A stack with an electrode of pure Fe, Co or Ni has collinear spin, and any other has no spin, even if it's magnetic. A barrier is the distance from the Fermi level to the film's band edge, extrapolated to its outermost cations along the straight line of the electrostatic potential at its middle's atoms, whose slope is the field. In a polar (001) fluorite that line is fitted with a tail from each face, which falls to 31% a plane, so its field is the one that the middle would have without the faces' distortions. A cubic electrode on a perovskite starts from one registry in both polarities, and otherwise each polarity has its own lowest interfaces. A change in their bonding can outweigh the imperfect screening, and reverse the sign. The barriers' changes on switching also miss our mark. Eight are a mean of 0.7 eV (130%) from measured ones, which is worse than guessing no change. SrRuO₃'s screening length on BaTiO₃ is 2.1 and 3.4 times two measured ones. An electrode twice as thick moved two stacks' changes by 0.05 eV (14 and 10%). Faces of nearly the same energy can have very different barriers, and the search can miss a lower one. Between HfO₂, Hf₀.₅Zr₀.₅O₂ and ZrO₂ on one electrode, beyond the usual shift between those films, 30% of the barriers differed by over 0.25 eV (14% of their mean), and the worst by 2.5 eV, which can reverse the change on switching. So such a difference may come from the face that was found, and not from the film or electrode."], "members": [{"member": "AlN", "note": "Its cell has 25 Å², with an electrode strained by up to 3%. It has doubts on a distorted electrode.", "r²SCAN+rVV10": 0.06, "PBEsol": 0.06, "LDA": 0.1, "RPBE": 0.06, "TASK": 0.06}, {"member": "Al₀.₆₇Sc₀.₃₃N", "note": "Its cell has 28 Å², with an electrode strained by up to 2%.", "r²SCAN+rVV10": -0.33, "PBEsol": -0.31, "LDA": -0.29, "RPBE": -0.31, "TASK": -0.35}], "agreement": {"margin": 0.05, "all methods": {"on_each_member's_sign": {"agree": 2, "disagree": 0}, "on_each_pair's_order": {"agree": 1, "disagree": 0}}, "PBEsol against r²SCAN+rVV10": {"on_each_member's_sign": {"agree": 2, "disagree": 0}, "on_each_pair's_order": {"agree": 1, "disagree": 0}, "mean_difference": 0.01, "mean_absolute_difference_as_percent_of_the_mean_size": 5.1, "mean_absolute_difference_in_changes_between_members_as_percent_of_their_mean_size": 5.1}, "LDA against r²SCAN+rVV10": {"on_each_member's_sign": {"agree": 2, "disagree": 0}, "on_each_pair's_order": {"agree": 1, "disagree": 0}, "mean_difference": 0.04, "mean_absolute_difference_as_percent_of_the_mean_size": 20.5, "mean_absolute_difference_in_changes_between_members_as_percent_of_their_mean_size": 0.0}, "RPBE against r²SCAN+rVV10": {"on_each_member's_sign": {"agree": 2, "disagree": 0}, "on_each_pair's_order": {"agree": 1, "disagree": 0}, "mean_difference": 0.01, "mean_absolute_difference_as_percent_of_the_mean_size": 5.1, "mean_absolute_difference_in_changes_between_members_as_percent_of_their_mean_size": 5.1}, "TASK against r²SCAN+rVV10": {"on_each_member's_sign": {"agree": 2, "disagree": 0}, "on_each_pair's_order": {"agree": 1, "disagree": 0}, "mean_difference": -0.01, "mean_absolute_difference_as_percent_of_the_mean_size": 5.1, "mean_absolute_difference_in_changes_between_members_as_percent_of_their_mean_size": 5.1}}}, {"quantity": "the top electrode's effective screening length, in Å", "methods_and_checks": ["Each is a shorted, periodic stack at 0 K, relaxed in r²SCAN+rVV10 in VASP from one domain, with interfaces that the learned potential PET-MAD proposed. The other methods are single points on that structure. The electrodes are strained onto the film, by amounts and in cells that can differ between members. An alloy is one ordered arrangement. A stack with an electrode of pure Fe, Co or Ni has collinear spin, and any other has no spin, even if it's magnetic. A barrier is the distance from the Fermi level to the film's band edge, extrapolated to its outermost cations along the straight line of the electrostatic potential at its middle's atoms, whose slope is the field. In a polar (001) fluorite that line is fitted with a tail from each face, which falls to 31% a plane, so its field is the one that the middle would have without the faces' distortions. The effective screening length is ε₀ times the barrier's change on switching, over the displacement field's. A cubic electrode on a perovskite starts from one registry in both polarities, and otherwise each polarity has its own lowest interfaces. A change in their bonding can outweigh the imperfect screening, and reverse the sign. The barriers' changes on switching also miss our mark. Eight are a mean of 0.7 eV (130%) from measured ones, which is worse than guessing no change. SrRuO₃'s screening length on BaTiO₃ is 2.1 and 3.4 times two measured ones. An electrode twice as thick moved two stacks' changes by 0.05 eV (14 and 10%). Faces of nearly the same energy can have very different barriers, and the search can miss a lower one. Between HfO₂, Hf₀.₅Zr₀.₅O₂ and ZrO₂ on one electrode, beyond the usual shift between those films, 30% of the barriers differed by over 0.25 eV (14% of their mean), and the worst by 2.5 eV, which can reverse the change on switching. So such a difference may come from the face that was found, and not from the film or electrode."], "members": [{"member": "AlN", "note": "Its cell has 25 Å², with an electrode strained by up to 3%. It has doubts on a distorted electrode.", "r²SCAN+rVV10": 0.002}, {"member": "Al₀.₆₇Sc₀.₃₃N", "note": "Its cell has 28 Å², with an electrode strained by up to 2%.", "r²SCAN+rVV10": -0.013}]}, {"quantity": "the field along the polarisation, in MV/cm", "methods_and_checks": ["Each is a shorted, periodic stack at 0 K, relaxed in r²SCAN+rVV10 in VASP from one domain, with interfaces that the learned potential PET-MAD proposed. The other methods are single points on that structure. The electrodes are strained onto the film, by amounts and in cells that can differ between members. An alloy is one ordered arrangement. A stack with an electrode of pure Fe, Co or Ni has collinear spin, and any other has no spin, even if it's magnetic. A barrier is the distance from the Fermi level to the film's band edge, extrapolated to its outermost cations along the straight line of the electrostatic potential at its middle's atoms, whose slope is the field. In a polar (001) fluorite that line is fitted with a tail from each face, which falls to 31% a plane, so its field is the one that the middle would have without the faces' distortions. A cubic electrode on a perovskite starts from one registry in both polarities, and otherwise each polarity has its own lowest interfaces. A change in their bonding can outweigh the imperfect screening, and reverse the sign. The barriers' changes on switching also miss our mark. Eight are a mean of 0.7 eV (130%) from measured ones, which is worse than guessing no change. SrRuO₃'s screening length on BaTiO₃ is 2.1 and 3.4 times two measured ones. An electrode twice as thick moved two stacks' changes by 0.05 eV (14 and 10%). Faces of nearly the same energy can have very different barriers, and the search can miss a lower one. Between HfO₂, Hf₀.₅Zr₀.₅O₂ and ZrO₂ on one electrode, beyond the usual shift between those films, 30% of the barriers differed by over 0.25 eV (14% of their mean), and the worst by 2.5 eV, which can reverse the change on switching. So such a difference may come from the face that was found, and not from the film or electrode."], "members": [{"member": "AlN", "note": "Its cell has 25 Å², with an electrode strained by up to 3%. It has doubts on a distorted electrode.", "r²SCAN+rVV10": -0.23, "PBEsol": -0.24, "LDA": -0.35, "RPBE": -0.22, "TASK": -0.2}, {"member": "Al₀.₆₇Sc₀.₃₃N", "note": "Its cell has 28 Å², with an electrode strained by up to 2%.", "r²SCAN+rVV10": 1.2, "PBEsol": 1.13, "LDA": 1.06, "RPBE": 1.12, "TASK": 1.27}], "agreement": {"margin": 0.3, "all methods": {"on_each_member's_sign": {"agree": 1, "disagree": 0, "too_close_to_tell": 1}, "on_each_pair's_order": {"agree": 1, "disagree": 0}}, "PBEsol against r²SCAN+rVV10": {"on_each_member's_sign": {"agree": 1, "disagree": 0, "too_close_to_tell": 1}, "on_each_pair's_order": {"agree": 1, "disagree": 0}, "mean_difference": -0.04, "mean_absolute_difference_as_percent_of_the_mean_size": 5.6, "mean_absolute_difference_in_changes_between_members_as_percent_of_their_mean_size": 4.2}, "LDA against r²SCAN+rVV10": {"on_each_member's_sign": {"agree": 1, "disagree": 0, "too_close_to_tell": 1}, "on_each_pair's_order": {"agree": 1, "disagree": 0}, "mean_difference": -0.13, "mean_absolute_difference_as_percent_of_the_mean_size": 18.2, "mean_absolute_difference_in_changes_between_members_as_percent_of_their_mean_size": 1.4}, "RPBE against r²SCAN+rVV10": {"on_each_member's_sign": {"agree": 1, "disagree": 0, "too_close_to_tell": 1}, "on_each_pair's_order": {"agree": 1, "disagree": 0}, "mean_difference": -0.035, "mean_absolute_difference_as_percent_of_the_mean_size": 6.3, "mean_absolute_difference_in_changes_between_members_as_percent_of_their_mean_size": 6.3}, "TASK against r²SCAN+rVV10": {"on_each_member's_sign": {"agree": 1, "disagree": 0, "too_close_to_tell": 1}, "on_each_pair's_order": {"agree": 1, "disagree": 0}, "mean_difference": 0.05, "mean_absolute_difference_as_percent_of_the_mean_size": 7.0, "mean_absolute_difference_in_changes_between_members_as_percent_of_their_mean_size": 2.8}}}]}